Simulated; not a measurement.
{"formula": "Ca2Rh3In", "space_group": "R-3m", "property": "relaxed structure and formation energy", "method": {"name": "r²SCAN", "program": "dft", "known_error": "On alloys and other crystals with few anions or none in our tests, it missed measured formation enthalpies by 0.05 eV per atom and volumes by 1.5% on average. Its competing phases and elements may have used any of our builds. Put on one zero, their energies agreed within 0.13 meV per atom in nine of ten, but about one magnetic run in fifty ended in another state."}, "notes": ["A learned potential took the relaxation's first steps, and DFT finished it. No distortion of lower symmetry was looked for, except any that an order of spins or orbitals brings, so the crystal may be unstable against one.", "The hull is built from a list of measured and predicted phases of these elements, in the same method. Most of those were relaxed by a learned potential and then loosely by DFT, which in a few left the potential's cell as it was.", "In our tests the cohesive energies of 22 transition metals missed by 0.4 eV per atom on average, and a compound carries its elements' errors in proportion.", "The states at the Fermi level are averaged over about 0.1 eV.", "The formation energy is relative to fcc Ca, fcc Rh and tetragonal In.", "Our list of phases has no other structure of this formula, so none was compared."], "values": {"formation_energy_eV_per_atom": -0.522, "energy_above_hull_meV_per_atom": 9, "cohesive_energy_eV_per_atom": 4.34, "band_gap_eV": 0.0, "states_at_fermi_level_per_eV_per_atom": 0.52, "unenhanced_sommerfeld_coefficient_mJ_per_K2_per_mol_of_atoms": 1.22, "density_g_per_cm3": 7.29, "volume_Å3_per_atom": 19.13, "magnetic_order": "none", "dimensions_of_bonding": 3, "is_polar": false, "nearest_neighbours_Å": {"Rh–In": 2.68, "Ca–Rh": 3.13}, "neighbours": {"Ca": "9 Rh (3 at 3.13 and 6 at 3.21 Å), 4 Ca (1 at 3.19 and 3 at 3.39 Å) and 3 In at 3.26 Å", "Rh": "2 In at 2.68 Å, 4 Rh at 2.78 Å and 6 Ca (2 at 3.13 and 4 at 3.21 Å) [icosahedron]", "In": "6 Rh at 2.68 Å and 6 Ca at 3.26 Å [icosahedron]"}, "lowest_mixture_of_other_formulas": [{"formula": "CaRhIn", "space_group": "Pnma", "share_of_atoms": 0.5, "formation_energy_eV_per_atom": -0.614, "structure_is_from": "the Materials Project"}, {"formula": "CaRh2", "space_group": "P6_3/mmc", "share_of_atoms": 0.5, "formation_energy_eV_per_atom": -0.448, "structure_is_by_analogy": true}], "energy_above_that_mixture_meV_per_atom": 9}, "structure": {"cell": {"a": 5.566, "c": 12.832}, "sites": [["Ca", "6c", 0, 0, 0.3759], ["Rh", "9d", 0.5, 0, 0.5], ["In", "3a", 0, 0, 0]], "relaxed_in": "r²SCAN", "before_relaxation": {"source": "a calculated one from the Alexandria database", "space_group": "R-3m", "cell": {"a": 5.603, "c": 12.989}, "sites": [["Ca", "6c", 0, 0, 0.376], ["Rh", "9d", 0.5, 0, 0.5], ["In", "3a", 0, 0, 0]]}}, "notes_on_the_results": {"notes": ["The relaxed crystal is itself among the listed phases, one from Alexandria.", "No lower state came from starting with parallel or opposed spins."]}, "run_times": {"relaxation_and_ground_state": ["The learned potential PET-MAD, first guess at the structure, which DFT may not use (6 atoms): 18 s on 4 vCPUs (AMD EPYC).", "r²SCAN single point, 12 runs: from 4 s (6 atoms, 7×7×7 k-mesh, light settings) to 17 s (12 atoms, 200 k-points, spin-polarised, light settings) on 4 vCPUs, summing to 1.9 min.", "r²SCAN single point (12 atoms, 216 k-points, spin-polarised, light settings): 13 s on 16 vCPUs (AMD EPYC).", "r²SCAN relaxation (6 atoms, 7×7×7 k-mesh, 5 steps): 8 s on 4 vCPUs (Intel Xeon 6975P-C).", "r²SCAN single point with band energies (6 atoms, 432 k-points, bands at 189 k-points): 5 s on 16 vCPUs (AMD EPYC).", "Together these used 14 vCPU-minutes."]}}